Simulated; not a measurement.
{"formula": "TaV2Pd8", "space_group": "C2/m", "property": "Bader charges", "method": {"name": "r²SCAN, with Bader's analysis of the density", "program": "our DFT code", "known_error": "In our tests on over 100 crystals, our DFT code's and VASP's mean charges of an element differed by 0.01 e in the median, and by about 0.3 e at most, in perchlorates, where our DFT code's match a calculation with all the electrons."}, "notes": ["Sites are numbered by element in the order of the structure's list, and are given only where an element's atoms differ by 0.05 e or more.", "A Bader charge is not an oxidation state: in a salt it's usually smaller, and in an alloy it also counts how the atoms share the space.", "Our own script averages the atoms' charges, and gives any maximum of the density on a bond between two like atoms of a non-metal or metalloid to those atoms.", "Electrons between the atoms, as in an electride, count as an atom's unless the density has a maximum there.", "The values leave out spin–orbit coupling.", "The remaining notes are on the crystal's structure and ground state.", "r²SCAN can give a metal moments that are too large, or that the real one lacks, and can choose the wrong order."], "caution": "The crystal's structure or ground state is in some doubt; see the notes after the results.", "structure": {"cell": {"a": 14.035, "b": 3.913, "c": 6.221, "beta": 106.73}, "sites": [["Ta", "2a", 0, 0, 0], ["V", "4i", 0.278, 0, 0.3575], ["Pd", "4i", 0.0986, 0, 0.4526], ["Pd", "4i", 0.1813, 0, 0.9165], ["Pd", "4i", 0.3604, 0, 0.8108], ["Pd", "4i", 0.4558, 0, 0.2687]], "relaxed_in": "r²SCAN", "starting_structure": "a calculated one from the Alexandria database"}, "values": {"mean_charges_e": {"Ta": 1.63, "V": 1.17, "Pd": -0.5}, "charges_of_unlike_sites_e": {"Pd1": -0.55, "Pd2": -0.47, "Pd3": -0.57, "Pd4": -0.4}, "mean_basin_volumes_Å3": {"Ta": 12.8, "V": 10.4, "Pd": 16.2}}, "ground_state": {"method": "r²SCAN", "program": "our DFT code", "energy_above_hull_meV_per_atom": 37, "magnetic_order": "antiferromagnetic"}, "notes_on_the_results": {"notes": ["The remaining notes are on the crystal's structure and ground state.", "A non-collinear magnetic order, of which none was calculated, is likely to be lower.", "In its magnetic order, a distortion shifts atoms by up to 0.02 Å, which is averaged out in the structure that is given."]}, "run_times": {"this_property": ["Our DFT code, r²SCAN single point with Bader charges (22 atoms, 320 k-points, spin-polarised): 3.6 min on 16 vCPUs (AMD EPYC)."]}}